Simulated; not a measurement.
{"formula": "C17H13N3O", "space_group": "P-1", "property": "electric field gradients and quadrupole couplings", "method": {"name": "r²SCAN+rVV10", "program": "dft", "known_error": "In our tests on 74 crystals, 83 quadrupole couplings of various elements lay typically 10% from the measured ones, and within 25% four times in five, though small ones can be far off."}, "notes": ["The gradients are for atoms at rest. Vzz is the tensor's principal value of largest size. A coupling is the size of eQVzz/h, for the isotope's tabulated quadrupole moment Q (Stone, IAEA, INDC(NDS)-0833, 2021). A site's number counts its element's sites in the structure's order.", "Our tests had no ²H, and no ¹⁴N in a molecule. Where water or a CH₃, NH₃ or NH₄ group turns, a measured coupling is an average, and can be far smaller."], "caution": "Some of these results are doubtful; see the notes after them.", "structure": {"cell": {"a": 8.513, "b": 9.245, "c": 9.827, "alpha": 63.95, "beta": 69.65, "gamma": 78.97}, "sites": [["C", "2i", 0.0216, 0.1474, 0.1972], ["C", "2i", 0.0099, 0.2143, 0.5944], ["C", "2i", 0.0372, 0.7985, 0.249], ["C", "2i", 0.0451, 0.2938, 0.7846], ["C", "2i", 0.0655, 0.3066, 0.1415], ["C", "2i", 0.1354, 0.314, 0.4762], ["C", "2i", 0.1521, 0.0702, 0.1155], ["C", "2i", 0.1628, 0.9118, 0.1195], ["C", "2i", 0.1699, 0.3944, 0.6679], ["C", "2i", 0.2218, 0.3239, 0.0281], ["C", "2i", 0.2162, 0.4045, 0.5129], ["C", "2i", 0.2781, 0.867, 0.0035], ["C", "2i", 0.3102, 0.7079, 0.0019], ["C", "2i", 0.349, 0.5035, 0.3946], ["C", "2i", 0.3989, 0.8805, 0.4218], ["C", "2i", 0.4309, 0.722, 0.8633], ["C", "2i", 0.4695, 0.8901, 0.785], ["H", "2i", 0.0079, 0.5998, 0.8235], ["H", "2i", 0.0139, 0.2812, 0.9056], ["H", "2i", 0.0521, 0.8552, 0.4349], ["H", "2i", 0.0945, 0.906, 0.7191], ["H", "2i", 0.1718, 0.3203, 0.3567], ["H", "2i", 0.2371, 0.4604, 0.6963], ["H", "2i", 0.2519, 0.5992, 0.0953], ["H", "2i", 0.2993, 0.4263, 0.9557], ["H", "2i", 0.3069, 0.8506, 0.5384], ["H", "2i", 0.3718, 0.161, 0.9302], ["H", "2i", 0.3568, 0.8502, 0.345], ["H", "2i", 0.4886, 0.6302, 0.8192], ["H", "2i", 0.5185, 0.8162, 0.4322], ["O", "2i", 0.4176, 0.0509, 0.3569], ["N", "2i", 0.2719, 0.1821, 0.0143], ["N", "2i", 0.3832, 0.9758, 0.8659], ["N", "2i", 0.4585, 0.583, 0.2984]], "relaxed_in": "r²SCAN+rVV10", "starting_structure": "a measured one from the Crystallography Open Database"}, "values": {"sites": {"C1": {"Vzz_1e21_V_per_m2": 1.86, "asymmetry": 0.21}, "C2": {"Vzz_1e21_V_per_m2": 2.86, "asymmetry": 0.12}, "C3": {"Vzz_1e21_V_per_m2": 2.93, "asymmetry": 0.34}, "C4": {"Vzz_1e21_V_per_m2": 3.13, "asymmetry": 0.18}, "C5": {"Vzz_1e21_V_per_m2": 1.54, "asymmetry": 0.09}, "C6": {"Vzz_1e21_V_per_m2": 3.1, "asymmetry": 0.25}, "C7": {"Vzz_1e21_V_per_m2": -1.82, "asymmetry": 0.61}, "C8": {"Vzz_1e21_V_per_m2": 2.56, "asymmetry": 0.4}, "C9": {"Vzz_1e21_V_per_m2": 3.08, "asymmetry": 0.27}, "C10": {"Vzz_1e21_V_per_m2": -2.43, "asymmetry": 0.21}, "C11": {"Vzz_1e21_V_per_m2": -2.07, "asymmetry": 0.15}, "C12": {"Vzz_1e21_V_per_m2": -1.75, "asymmetry": 0.52}, "C13": {"Vzz_1e21_V_per_m2": 2.65, "asymmetry": 0.43}, "C14": {"Vzz_1e21_V_per_m2": -3.76, "asymmetry": 0.05}, "C15": {"Vzz_1e21_V_per_m2": 4.8, "asymmetry": 0.03}, "C16": {"Vzz_1e21_V_per_m2": 1.65, "asymmetry": 0.87}, "C17": {"Vzz_1e21_V_per_m2": -2.66, "asymmetry": 0.32}, "H1": {"Vzz_1e21_V_per_m2": 3.03, "asymmetry": 0.07, "isotope": "2H", "quadrupole_coupling_size_MHz": 0.209, "highest_NQR_line_MHz": 0.16}, "H2": {"Vzz_1e21_V_per_m2": 2.81, "asymmetry": 0.05, "isotope": "2H", "quadrupole_coupling_size_MHz": 0.194, "highest_NQR_line_MHz": 0.148}, "H3": {"Vzz_1e21_V_per_m2": 2.87, "asymmetry": 0.06, "isotope": "2H", "quadrupole_coupling_size_MHz": 0.199, "highest_NQR_line_MHz": 0.152}, "H4": {"Vzz_1e21_V_per_m2": 3.03, "asymmetry": 0.07, "isotope": "2H", "quadrupole_coupling_size_MHz": 0.209, "highest_NQR_line_MHz": 0.16}, "H5": {"Vzz_1e21_V_per_m2": 2.82, "asymmetry": 0.07, "isotope": "2H", "quadrupole_coupling_size_MHz": 0.195, "highest_NQR_line_MHz": 0.15}, "H6": {"Vzz_1e21_V_per_m2": 2.85, "asymmetry": 0.07, "isotope": "2H", "quadrupole_coupling_size_MHz": 0.197, "highest_NQR_line_MHz": 0.151}, "H7": {"Vzz_1e21_V_per_m2": 3.0, "asymmetry": 0.05, "isotope": "2H", "quadrupole_coupling_size_MHz": 0.207, "highest_NQR_line_MHz": 0.158}, "H8": {"Vzz_1e21_V_per_m2": 2.98, "asymmetry": 0.07, "isotope": "2H", "quadrupole_coupling_size_MHz": 0.206, "highest_NQR_line_MHz": 0.158}, "H9": {"Vzz_1e21_V_per_m2": 2.83, "asymmetry": 0.09, "isotope": "2H", "quadrupole_coupling_size_MHz": 0.195, "highest_NQR_line_MHz": 0.151}, "H10": {"Vzz_1e21_V_per_m2": 3.27, "asymmetry": 0.12, "isotope": "2H", "quadrupole_coupling_size_MHz": 0.226, "highest_NQR_line_MHz": 0.176}, "H11": {"Vzz_1e21_V_per_m2": 2.72, "asymmetry": 0.09, "isotope": "2H", "quadrupole_coupling_size_MHz": 0.188, "highest_NQR_line_MHz": 0.145}, "H12": {"Vzz_1e21_V_per_m2": 2.96, "asymmetry": 0.07, "isotope": "2H", "quadrupole_coupling_size_MHz": 0.204, "highest_NQR_line_MHz": 0.157}, "H13": {"Vzz_1e21_V_per_m2": 2.75, "asymmetry": 0.1, "isotope": "2H", "quadrupole_coupling_size_MHz": 0.19, "highest_NQR_line_MHz": 0.147}, "O": {"Vzz_1e21_V_per_m2": 16.2, "asymmetry": 0.56, "isotope": "17O", "quadrupole_coupling_size_MHz": 10.0, "highest_NQR_line_MHz": 2.84}, "N1": {"Vzz_1e21_V_per_m2": -4.35, "asymmetry": 0.51, "Vzz_axis": "at 88° to the line to its nearest atom, an H", "isotope": "14N", "quadrupole_coupling_size_MHz": 2.15, "highest_NQR_line_MHz": 1.89}, "N2": {"Vzz_1e21_V_per_m2": -6.31, "asymmetry": 0.63, "Vzz_axis": "at 48° to its shortest bond (to C)", "isotope": "14N", "quadrupole_coupling_size_MHz": 3.12, "highest_NQR_line_MHz": 2.83}, "N3": {"Vzz_1e21_V_per_m2": -7.92, "asymmetry": 0.15, "Vzz_axis": "towards a neighbouring C", "isotope": "14N", "quadrupole_coupling_size_MHz": 3.92, "highest_NQR_line_MHz": 3.08}}}, "ground_state": {"method": "r²SCAN+rVV10", "program": "dft", "energy_above_hull_meV_per_atom": 252, "magnetic_order": "none"}, "notes_on_the_results": {"notes": ["By Löwdin's projections, N1's p orbital along the axis of Vzz holds 1.49 electrons, and the two across it 1.25 each on average; N2's p orbital along the axis of Vzz holds 1.55 electrons, and the two across it 1.23 each on average; N3's p orbital along the axis of Vzz holds 1.49 electrons, and the two across it 1.12 each on average. These counts move charge from anions to cations, so they compare only between sites with like neighbours, and to about 0.03 electron. In our tests such counts followed large changes of a gradient, but not always those of about 10%.", "Where the asymmetry is near 1, Vzz's sign and axis say little.", "The remaining notes are on the crystal's structure and ground state.", "Its volume ends 5% smaller than in the measured structure from which it began. The calculation leaves out thermal and zero-point expansion.", "In our tests on crystals of molecules, so narrow a gap in r²SCAN+rVV10 was typically 25 to 40% narrower than HSE06's, which may itself be too narrow."]}, "run_times": {"this_property": ["r²SCAN+rVV10 single point with electric field gradients (68 atoms, 64 k-points): 38 s on 16 vCPUs (Intel Xeon).", "r²SCAN+rVV10 single point (68 atoms, 64 k-points): 97 s on 16 vCPUs (Intel Xeon).", "Together these used 36 vCPU-minutes."]}}